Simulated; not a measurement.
{"formula": "CaIn12Sn6", "space_group": "R-3", "property": "plasma frequency and Fermi velocity", "method": {"name": "r²SCAN", "program": "The DFT code and BoltzTraP2 26.3.1", "known_error": "In our tests on 28 metals, its plasma frequencies missed the measured ones by 13% in the median and were mostly too high, most of all in the magnets Fe and FeSn, at 1.7 and 2.6 times the measured."}, "notes": ["BoltzTraP2 interpolated the bands from 14410 irreducible k-points. The sums over the Fermi surface are at 300 K, without spin–orbit coupling. The plasma frequency is Drude's, unscreened. All electrons are taken to have one mean free path λ, which isn't calculated. Correlations that make electrons heavier are left out.", "The remaining notes are on the crystal's structure and ground state.", "r²SCAN puts grey tin, the reference for Sn, about 0.1 eV per atom too far below white tin, the metal (against the real difference in Mehl et al., arXiv:2010.07168). So a metal's formation energy can be about 0.1 eV too high for each Sn atom, as our fit to measured intermetallics also finds, with a wide scatter. That changes its energy above the hull only where elemental Sn is a competing phase."], "structure": {"cell": {"a": 10.38, "c": 17.175}, "sites": [["Ca", "3a", 0, 0, 0], ["In", "18f", -0.0019, 0.1742, 0.1716], ["In", "18f", 0.0853, 0.2137, 0.4227], ["Sn", "18f", 0.0216, 0.475, 0.3535]], "relaxed_in": "r²SCAN", "starting_structure": "a calculated one from the Alexandria database"}, "values": {"plasma_frequency_eV": 4.28, "rms_fermi_velocity_1e5_m_per_s": 6.47, "resistivity_times_mean_free_path_1e-16_ohm_m2": 18.4, "lowest_plasma_frequency_eV": 4.19, "highest_plasma_frequency_eV": 4.32, "resistivity_times_mean_free_path_along_best_axis_1e-16_ohm_m2": 18.1, "resistivity_times_mean_free_path_along_worst_axis_1e-16_ohm_m2": 19.1}, "ground_state": {"method": "r²SCAN", "program": "dft", "energy_above_hull_meV_per_atom": 89, "magnetic_order": "none"}, "notes_on_the_results": {"notes": ["The plasma frequency is 4.32 eV in the ab plane and 4.19 along c, with a root mean square of 4.28. On their own k-mesh, these sums have 0.47 states per eV and atom at the Fermi level.", "The resistivity times λ is 18.1 × 10⁻¹⁶ Ω m² in the ab plane and 19.1 along c, with a harmonic mean of 18.4."]}, "run_times": {"this_property": ["r²SCAN single point with band energies, 27 runs (19 atoms, 108 k-points): from 21 s (bands at 226 k-points) to 6.8 min (bands at 1,335 k-points) on 16 vCPUs, summing to 82 min.", "BoltzTraP2, band interpolation and Boltzmann transport, 5 runs (19 atoms): from 5 s (12 bands, 70 irreducible k-points) to 33 s (11 bands, 1,676 irreducible k-points) on 4 vCPUs (Intel Xeon), summing to 58 s.", "BoltzTraP2, band interpolation and Boltzmann transport, 2 runs (19 atoms, 12 bands): 84 s (5,342 irreducible k-points) and 11 min (14,410 irreducible k-points) on 32 vCPUs (AMD EPYC).", "Together these used 29 vCPU-hours."]}}